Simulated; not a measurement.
{"formula": "KPtAgH6", "space_group": "P312", "property": "refractive index and optical absorption", "method": {"name": "r²SCAN by independent particles, moved to HSE06's gap, without excitons, local fields, phonons or spin–orbit coupling", "program": "dft", "known_error": "In our tests on 54 crystals with direct gaps over 1.2 eV, it missed the refractive index measured below the gap by 3% on average, while Abbe numbers were about a quarter too high, and absorption near the edge was often only half the measured."}, "notes": ["If p, d or f levels of Pt form a band edge, spin–orbit coupling mixes them, which can shrink the spread between polarisations.", "The onsets share the error of HSE06's gap. In our tests on nine compounds of Pd, Pt or Ir without moments, none an oxide, fluoride or chloride, HSE06 missed the measured gap by 0.3 eV on average, either way.", "Coordinates of k are in the reciprocal axes of the conventional cell.", "The remaining notes are on the crystal's structure and ground state.", "The gap in r²SCAN is typically 20 to 30% too narrow, by our tests."], "values": {"refractive_index_at_long_wavelengths": 1.98, "electronic_permittivity": 3.92, "refractive_index_at_589_nm": 2.06, "refractive_index_at_589_nm_by_polarisation": {"across c": 2.15, "along c": 1.86}, "birefringence_at_long_wavelengths": 0.233, "birefringence_at_589_nm": 0.287, "abbe_number": 17, "onset_of_direct_absorption_at_1_per_μm_eV": 3.87, "onset_above_band_gap_eV": 0.86, "onset_of_direct_absorption_at_10_per_μm_eV": 4.01, "direct_absorption_at_589_nm_per_μm": 0, "efficiency_of_an_ideal_solar_cell_0.5_μm_thick_by_direct_absorption_percent": 0.1}, "structure": {"cell": {"a": 5.047, "c": 5.409}, "sites": [["K", "1a", 0, 0, 0], ["Pt", "1d", "1/3", "2/3", 0.5], ["Ag", "1f", "2/3", "1/3", 0.5], ["H", "6l", 0.0627, 0.4072, 0.3221]], "relaxed_in": "r²SCAN", "starting_structure": "a calculated one from the Alexandria database"}, "ground_state": {"method": "r²SCAN", "program": "dft", "energy_above_hull_meV_per_atom": 49, "magnetic_order": "none"}, "notes_on_the_results": {"notes": ["Every transition is moved up by 0.80 eV, which makes the least direct gap 3.87 eV, as in HSE06. The band gap in HSE06 is 3.01 eV, and without phonons nothing is absorbed between the two.", "The transition across r²SCAN's least direct gap, at a point near k = (0.33, 0.33, 0.37), is allowed: its Kane energy 2|p|²/m is 1.97 eV, as a mean over polarisations (3.0 across c and 0.00 along c).", "Some polarisation reaches 1 per μm at 3.87 eV, and at 4.80 eV all of them do, a spread of 0.93 eV. By axis, it is first reached at 3.87 eV across c and 4.80 eV along c.", "Up to 11 eV, the mean ε₂, smoothed by 0.1 eV, has peaks of 4.5 at 5.3 eV, 7.1 at 6.0 eV, 3.4 at 7.8 eV and 3.5 at 9.4 eV.", "Sunlight (AM1.5G) offers 1.8 mA/cm² above the band gap of 3.01 eV, of which a film 500 nm thick on a mirror, with no reflection at its front, absorbs 0.0 by direct transitions. With only the radiative loss of a perfect absorber with that gap, a film's efficiency would be 0.1%. With so indirect a gap a real film also absorbs with a phonon's help, as silicon does, and could be far more efficient.", "Spin–orbit coupling, which is left out, narrows the band gap by 0.12 eV, but hardly changes the least direct one."]}, "run_times": {"this_property": ["HSE06 single point with band energies (9 atoms, 81 k-points, bands at 6 k-points): 13 s on 16 vCPUs (Intel Xeon).", "r²SCAN single point with independent-particle optics (9 atoms, 150 k-points, 75-point k-mesh for the optics, 58 bands, k·p interpolation between the k-points): 14 s on 4 vCPUs (AMD EPYC).", "r²SCAN single point with independent-particle optics (9 atoms, 150 k-points, 1 k-point for the optics, 20 empty bands): 6 s on 4 vCPUs (AMD EPYC).", "Together these used 4.8 vCPU-minutes."]}}